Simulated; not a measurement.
{"material": "amorphous SiO₂/largely crystalline HfO₂ with an oxide layer of 50% Ba and 50% Mg", "family": "dipole layers between amorphous silica and largely crystalline hafnia", "design": {"dopant": "Ba", "codopant": "Mg", "share": 50}, "added_cations_1e14_per_cm2": {"Ba": 3.63, "Mg": 3.63}, "method": "Learned potentials made this structure. NEP89 quenched the two films, and PET-MAD relaxed them, and then, with every mass set to 25 u, melted the middle of the stack at 5000 K, held it at 3200 K for 4.5 ps, cooled it to 1400 K in 9 ps and then to 100 K, and relaxed it. r²SCAN at 500 eV (PAW, Γ point, dipole correction) then relaxed it for up to 12 steps, towards 0.12 eV/Å. Atoms tagged 0 stayed where the potentials put them, and those tagged 2 moved as one body. The undoped stacks' and crystalline oxides' values were calculated beforehand in the DFT code, with the same PAW files. A threshold shift is the vacuum step of a blank, which is the same stack with a layer of HfO₂, less this stack's.", "check_against_measurements": "This method missed its check: for six elements, differences between mean shifts were 0.32 V off, where 0.25 was allowed and predicting no change gives 0.44. That supports a large change's direction, and not its size. The other quantities are unchecked. No measured shift was compared for Ba.", "limits": "There is no silicon channel, gate metal or fixed charge, and the layer was put at the interface by hand. The potentials have no explicit long-range electrostatics. PET-MAD's energies favour large dipoles more than r²SCAN's do, so it probably exaggerates differences between layers. The slab's free faces can set its gap. The melt's height is fixed by an assumed volume for each oxide, which the added thickness mostly repeats.", "note": "This is one small glass. Its step scatters from glass to glass by 0.6 to 1.2 V, depending on the layer, so only the mean of many is a prediction. A state's shares are as the DFT code divides it among the atoms, and another division would give other shares.", "zero_of_the_shifts": "The blank only adds HfO₂ to HfO₂, which should shift nothing, yet its vacuum step lies 0.26 ± 0.05 V from that of the stack with no layer, for an unknown cause. So the zero of these shifts is unsure by about that much, and those from the blank were mostly more negative than the measured ones.", "threshold_shift_of_all_cells_V": {"mean": -0.983, "standard_error": 0.074, "cells": 128, "mean_from_the_stack_with_no_layer": -0.718}, "r2SCAN": {"vacuum_step_hafnia_less_silica_eV": 1.066, "slab_gap_eV": 3.039, "highest_filled_state_shares": {"O": 0.95, "Si": 0.0, "Hf": 0.04, "Ba": 0.0, "Mg": 0.0}, "lowest_empty_state_shares": {"O": 0.68, "Si": 0.23, "Hf": 0.01, "Ba": 0.04, "Mg": 0.04}, "threshold_shift_V": -2.356, "largest_force_left_eV_per_angstrom": 0.275, "dopants": {"Ba": {"effective_coordination_number": 5.13, "oxygen_bond_angstrom": 2.691, "share_of_its_oxygens_on_Si": 0.62, "share_of_its_oxygens_on_Hf": 0.48}, "Mg": {"effective_coordination_number": 4.47, "oxygen_bond_angstrom": 2.056, "share_of_its_oxygens_on_Si": 0.45, "share_of_its_oxygens_on_Hf": 0.65}}, "Si_O_Si_bridges": 42, "oxygens_on_one_Si": 12, "O_O_bonds": 0}, "structure_from_the_learned_potentials": {"cell_angstrom": [10.5, 10.5, 29.0], "elements": "O Si O Si O O O Si Si Si Si O O O O O O O Si O O O O O O O O Si Si O O O Si Si Si Si O O O O O Si O Si Si O O Si O O O Si Si Si O O Si O O O O O O O O O O Si Si O O Si O O O Hf Hf O O O O Hf Hf O O Hf O O O Hf Hf O Hf O O O O O O Hf Hf Hf O Hf Hf O O O O O O O O O Hf Hf Hf O O O O Hf Hf O O O Hf O O Hf O Hf Hf O Hf O O O O Hf O O O O Ba Ba O Mg O Mg Mg Ba O O Ba O Mg O O O", "tags": "0001110010001000011100110010001011000011000011100001111111001111101111101221112211222212211111211122221112111111111222212222221111212121221222221111111111111111", "positions_angstrom": [[5.39, 8.342, 5.98], [2.246, 3.444, 6.064], [2.34, 6.485, 8.048], [3.744, 7.65, 11.228], [9.151, 5.069, 10.678], [7.109, 6.317, 12.73], [1.194, 2.421, 5.346], [0.856, 8.887, 6.562], [8.42, 3.763, 9.829], [4.861, 2.137, 6.678], [2.404, 6.354, 6.419], [0.125, 1.775, 7.671], [3.617, 10.198, 14.373], [1.341, 10.381, 6.125], [5.27, 7.155, 8.295], [6.27, 3.005, 6.69], [5.158, 4.375, 8.539], [3.179, 3.767, 10.161], [0.705, 0.926, 11.161], [3.919, 5.986, 11.17], [3.773, 2.955, 5.771], [7.704, 4.504, 8.574], [8.425, 10.043, 13.328], [2.882, 4.06, 12.928], [3.962, 6.274, 6.05], [1.108, 8.76, 8.16], [2.325, 7.915, 10.387], [6.443, 4.4, 7.543], [5.823, 9.786, 6.593], [7.312, 9.922, 6.005], [7.939, 0.063, 10.769], [1.628, 7.661, 5.824], [2.917, 4.727, 11.492], [6.333, 2.952, 11.858], [0.986, 2.712, 8.651], [5.941, 8.342, 9.151], [6.418, 5.698, 6.551], [5.719, 9.681, 8.222], [1.325, 8.945, 13.807], [10.368, 10.425, 10.15], [4.353, 1.982, 8.229], [0.433, 1.247, 6.168], [5.031, 0.62, 6.12], [8.786, 10.09, 6.557], [1.498, 7.685, 14.867], [4.911, 8.45, 10.414], [10.497, 7.03, 14.703], [1.553, 7.498, 9.061], [9.752, 8.802, 6.294], [9.444, 0.815, 5.706], [1.853, 4.984, 5.729], [2.128, 10.421, 13.737], [0.19, 5.272, 10.185], [6.695, 5.212, 13.875], [9.877, 1.46, 12.068], [1.825, 0.244, 12.077], [8.379, 0.681, 12.237], [5.248, 2.477, 10.739], [0.121, 3.906, 9.298], [8.699, 10.322, 8.173], [7.314, 7.757, 9.759], [5.98, 3.862, 13.135], [7.205, 1.771, 12.538], [0.176, 6.718, 9.49], [1.36, 1.917, 10.031], [2.088, 3.343, 7.663], [1.33, 5.251, 11.284], [8.937, 0.513, 9.577], [4.472, 3.138, 9.417], [8.725, 2.186, 9.579], [7.203, 3.935, 10.914], [5.295, 6.881, 6.694], [6.24, 9.672, 17.834], [7.582, 0.715, 23.65], [7.253, 9.465, 21.836], [1.666, 7.738, 18.232], [7.02, 0.96, 18.25], [2.771, 6.055, 17.913], [10.022, 0.72, 23.599], [4.725, 9.471, 21.64], [5.94, 7.873, 19.822], [1.501, 4.327, 17.677], [0.891, 4.214, 22.125], [2.331, 4.213, 23.652], [4.772, 7.719, 23.598], [8.727, 5.965, 23.225], [0.676, 9.661, 18.122], [7.581, 4.214, 23.654], [2.004, 2.464, 21.837], [6.994, 4.108, 18.343], [9.253, 6.012, 15.999], [3.327, 8.757, 18.541], [4.189, 6.018, 16.355], [5.757, 5.674, 17.618], [2.332, 0.714, 23.651], [2.788, 3.046, 18.717], [0.332, 4.453, 15.81], [5.982, 0.803, 19.974], [7.254, 2.466, 21.838], [3.476, 5.964, 23.226], [3.477, 9.463, 23.225], [6.141, 4.216, 22.126], [0.177, 6.236, 17.685], [9.614, 5.871, 19.481], [9.824, 9.52, 19.567], [2.003, 9.465, 21.837], [8.553, 4.11, 19.649], [5.853, 3.983, 19.982], [5.471, 5.695, 14.787], [8.222, 5.709, 17.814], [3.016, 4.216, 16.142], [8.042, 4.87, 14.761], [4.898, 7.906, 16.393], [0.516, 2.408, 17.789], [4.439, 2.48, 19.591], [0.89, 0.715, 22.126], [8.727, 2.465, 23.227], [10.022, 4.22, 23.596], [9.976, 2.472, 21.641], [0.592, 7.675, 19.976], [7.582, 7.714, 23.651], [0.891, 7.715, 22.123], [8.727, 9.464, 23.226], [2.331, 7.713, 23.649], [9.975, 9.474, 21.64], [9.975, 5.974, 21.64], [6.846, 7.525, 17.797], [3.179, 0.66, 16.994], [0.624, 0.754, 20.091], [4.823, 9.5, 19.543], [2.004, 5.963, 21.837], [1.887, 0.983, 18.422], [6.141, 7.715, 22.125], [7.955, 2.54, 17.346], [6.14, 0.714, 22.125], [8.693, 0.639, 19.202], [7.254, 5.964, 21.839], [10.022, 7.72, 23.596], [8.594, 7.961, 19.019], [3.476, 2.464, 23.227], [4.726, 2.47, 21.643], [4.771, 4.219, 23.598], [4.772, 0.716, 23.597], [4.725, 5.973, 21.642], [9.823, 2.098, 15.466], [4.127, 2.164, 15.241], [5.554, 2.43, 17.902], [3.565, 9.397, 16.382], [3.764, 8.129, 12.703], [9.846, 2.479, 19.594], [7.178, 6.126, 10.811], [9.715, 8.088, 12.392], [0.632, 4.513, 19.667], [1.86, 8.367, 16.274], [5.812, 8.514, 13.982], [7.924, 7.567, 16.088], [1.937, 4.693, 14.548], [2.599, 6.516, 14.747], [1.459, 1.161, 14.487], [3.457, 0.688, 19.741]]}, "structure_after_r2SCAN": {"cell_angstrom": [10.5, 10.5, 29.0], "elements": "O Si O Si O O O Si Si Si Si O O O O O O O Si O O O O O O O O Si Si O O O Si Si Si Si O O O O O Si O Si Si O O Si O O O Si Si Si O O Si O O O O O O O O O O Si Si O O Si O O O Hf Hf O O O O Hf Hf O O Hf O O O Hf Hf O Hf O O O O O O Hf Hf Hf O Hf Hf O O O O O O O O O Hf Hf Hf O O O O Hf Hf O O O Hf O O Hf O Hf Hf O Hf O O O O Hf O O O O Ba Ba O Mg O Mg Mg Ba O O Ba O Mg O O O", "tags": "0001110010001000011100110010001011000011000011100001111111001111101111101221112211222212211111211122221112111111111222212222221111212121221222221111111111111111", "positions_angstrom": [[5.39, 8.342, 5.98], [2.246, 3.444, 6.064], [2.34, 6.485, 8.048], [3.683, 7.681, 11.274], [9.199, 4.967, 10.793], [6.655, 6.474, 12.706], [1.194, 2.421, 5.346], [0.856, 8.887, 6.562], [8.295, 3.868, 9.926], [4.861, 2.137, 6.678], [2.404, 6.354, 6.419], [0.125, 1.775, 7.671], [3.214, 10.328, 14.326], [1.341, 10.381, 6.125], [5.27, 7.155, 8.295], [6.27, 3.005, 6.69], [5.158, 4.375, 8.539], [3.233, 3.788, 10.187], [0.644, 0.984, 11.111], [4.009, 5.991, 11.177], [3.773, 2.955, 5.771], [7.704, 4.504, 8.574], [8.187, 10.166, 13.275], [2.727, 4.095, 12.93], [3.962, 6.274, 6.05], [1.108, 8.76, 8.16], [2.356, 7.928, 10.348], [6.443, 4.4, 7.543], [5.823, 9.786, 6.593], [7.312, 9.922, 6.005], [7.86, 0.126, 10.735], [1.628, 7.661, 5.824], [2.908, 4.741, 11.504], [6.24, 3.069, 11.829], [0.986, 2.712, 8.651], [5.941, 8.342, 9.151], [6.418, 5.698, 6.551], [5.719, 9.681, 8.222], [0.93, 9.071, 13.505], [10.31, 10.518, 10.076], [4.353, 1.982, 8.229], [0.433, 1.247, 6.168], [5.031, 0.62, 6.12], [8.786, 10.09, 6.557], [0.93, 7.862, 14.618], [4.936, 8.353, 10.454], [9.893, 7.283, 14.475], [1.553, 7.498, 9.061], [9.752, 8.802, 6.294], [9.444, 0.815, 5.706], [1.853, 4.984, 5.729], [1.749, 10.534, 13.657], [0.174, 5.256, 10.182], [6.213, 5.354, 13.828], [9.809, 1.507, 11.987], [1.809, 0.393, 12.001], [8.305, 0.791, 12.198], [5.281, 2.418, 10.679], [0.121, 3.906, 9.298], [8.699, 10.322, 8.173], [7.247, 7.705, 9.824], [5.663, 3.943, 13.031], [7.266, 2.016, 12.48], [0.164, 6.707, 9.469], [1.393, 1.934, 10.001], [2.088, 3.343, 7.663], [1.396, 5.332, 11.189], [8.869, 0.612, 9.557], [4.482, 3.121, 9.416], [8.6, 2.278, 9.613], [6.99, 4.174, 10.891], [5.295, 6.881, 6.694], [5.607, 9.973, 17.517], [6.933, 1.022, 23.41], [6.605, 9.772, 21.596], [1.032, 8.013, 17.993], [6.398, 1.231, 17.985], [2.139, 6.325, 17.666], [9.374, 1.027, 23.359], [4.077, 9.779, 21.4], [5.302, 8.189, 19.543], [0.903, 4.579, 17.489], [0.243, 4.522, 21.885], [1.682, 4.521, 23.411], [4.124, 8.027, 23.358], [8.079, 6.273, 22.985], [0.058, 9.931, 17.865], [6.933, 4.522, 23.414], [1.356, 2.772, 21.597], [6.388, 4.359, 18.104], [8.682, 6.306, 15.846], [2.702, 9.016, 18.319], [3.595, 6.208, 16.182], [5.129, 5.909, 17.454], [1.683, 1.022, 23.411], [2.164, 3.308, 18.517], [-0.186, 4.687, 15.61], [5.354, 1.092, 19.712], [6.605, 2.774, 21.598], [2.828, 6.272, 22.986], [2.829, 9.771, 22.985], [5.493, 4.524, 21.886], [-0.461, 6.523, 17.464], [8.983, 6.153, 19.277], [9.2, 9.804, 19.33], [1.355, 9.772, 21.597], [7.958, 4.355, 19.379], [5.239, 4.261, 19.733], [4.916, 5.756, 14.659], [7.576, 6.016, 17.627], [2.487, 4.397, 15.994], [7.536, 5.012, 14.714], [4.35, 8.088, 16.24], [-0.097, 2.667, 17.58], [3.828, 2.761, 19.366], [0.242, 1.023, 21.886], [8.079, 2.773, 22.987], [9.374, 4.528, 23.355], [9.328, 2.78, 21.401], [-0.041, 7.978, 19.733], [6.934, 8.022, 23.41], [0.243, 8.023, 21.883], [8.078, 9.772, 22.986], [1.683, 8.021, 23.409], [9.327, 9.782, 21.399], [9.327, 6.281, 21.4], [6.194, 7.769, 17.636], [2.626, 0.885, 16.849], [-0.016, 1.032, 19.843], [4.168, 9.829, 19.316], [1.355, 6.271, 21.596], [1.274, 1.24, 18.214], [5.493, 8.023, 21.885], [7.32, 2.789, 17.031], [5.492, 1.022, 21.884], [8.062, 0.915, 18.942], [6.606, 6.272, 21.599], [9.374, 8.028, 23.356], [7.961, 8.253, 18.798], [2.828, 2.772, 22.987], [4.078, 2.778, 21.402], [4.123, 4.527, 23.358], [4.124, 1.024, 23.357], [4.077, 6.281, 21.401], [9.305, 2.316, 15.311], [3.677, 2.372, 15.145], [4.935, 2.713, 17.664], [3.015, 9.6, 16.255], [3.63, 8.146, 12.729], [9.215, 2.715, 19.369], [6.162, 6.216, 10.861], [8.997, 8.021, 12.086], [0.024, 4.828, 19.444], [1.283, 8.569, 16.02], [5.558, 8.841, 14.086], [7.316, 7.812, 15.851], [1.456, 4.808, 14.381], [1.99, 6.654, 14.502], [0.98, 1.25, 14.344], [2.818, 0.972, 19.56]]}, "run_times": ["melt and quench of 2 cells with the learned potential PET-MAD, 64 runs (160 atoms): 2,010 to 4,848 s each on 4 vCPUs (AMD EPYC, Intel Xeon).", "r²SCAN relaxation, 128 runs (160 atoms): 110 to 1,041 s each on 16 vCPUs (AMD EPYC, Intel Xeon).", "HSE06 single point, 4 runs (160 atoms): 398 to 559 s each on 16 vCPUs (AMD EPYC)."]}